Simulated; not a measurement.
{"formula": "BaAgBi3", "space_group": "Pmn2_1", "property": "relaxed structure and formation energy", "method": {"name": "r²SCAN+rVV10", "program": "dft"}, "notes": ["A learned potential took the relaxation's first steps, and DFT finished it. No distortion of lower symmetry was looked for, except any that an order of spins or orbitals brings, so the crystal may be unstable against one.", "The hull is built from a list of measured and predicted phases of these elements, in the same method. Most of those were relaxed by a learned potential and then loosely by DFT, which in a few left the potential's cell as it was.", "In our tests the cohesive energies of 22 transition metals missed by 0.4 eV per atom on average, and a compound carries its elements' errors in proportion.", "Without spin–orbit coupling, which lowers free atoms of Tl, Pb, Bi and Po, the cohesive energy is too high.", "The states at the Fermi level are averaged over about 0.1 eV.", "A label such as Bi1 counts that element's sites, in the structure's order.", "The formation energy is relative to bcc Ba, fcc Ag and rhombohedral Bi.", "Our list of phases has no other structure of this formula, so none was compared."], "values": {"formation_energy_eV_per_atom": -0.397, "energy_above_hull_meV_per_atom": 93, "cohesive_energy_eV_per_atom": 3.0, "band_gap_eV": 0.0, "states_at_fermi_level_per_eV_per_atom": 0.43, "unenhanced_sommerfeld_coefficient_mJ_per_K2_per_mol_of_atoms": 1.02, "density_g_per_cm3": 8.88, "volume_Å3_per_atom": 32.62, "magnetic_order": "none", "formation_energy_with_spin_orbit_eV_per_atom": -0.403, "band_gap_with_spin_orbit_eV": 0.0, "states_at_fermi_level_with_spin_orbit_per_eV_per_atom": 0.42, "dimensions_of_bonding": 3, "is_polar": true, "nearest_neighbours_Å": {"Ag–Bi": 2.85, "Ba–Bi": 3.42}, "neighbours": {"Ba": "11 Bi at 3.42 to 4.02 Å and 3 Ag (1 at 3.52 and 2 at 3.76 Å) [1 more Bi at 4.81 Å]", "Ag": "5 Bi (1 at 2.85, 2 at 2.99 and 2 at 3.07 Å) and 3 Ba (1 at 3.52 and 2 at 3.76 Å)", "Bi1": "1 Ag at 2.85 Å, 4 Bi (2 at 3.26 and 2 at 3.34 Å) and 3 Ba (1 at 3.42 and 2 at 3.66 Å)", "Bi2": "2 Ag at 2.99 and 3.07 Å, 4 Bi at 3.26 to 3.49 Å and 4 Ba (2 at 3.73, 1 at 3.98 and 1 at 4.02 Å)"}, "lowest_mixture_of_other_formulas": [{"formula": "BaBi2", "space_group": "P2_1/m", "share_of_atoms": 0.6, "formation_energy_eV_per_atom": -0.817, "structure_is_by_analogy": true}, {"formula": "Ag", "share_of_atoms": 0.2}, {"formula": "Bi", "share_of_atoms": 0.2}], "energy_above_that_mixture_meV_per_atom": 93}, "structure": {"cell": {"a": 6.847, "b": 6.914, "c": 6.891}, "sites": [["Ba", "2a", 0, 0.2326, 0], ["Ag", "2a", 0, 0.6283, 0.3222], ["Bi", "2a", 0, 0.9133, 0.6207], ["Bi", "4b", 0.2451, 0.2912, 0.479]], "relaxed_in": "r²SCAN+rVV10", "before_relaxation": {"source": "a calculated one from the Alexandria database", "space_group": "Pmn2_1", "cell": {"a": 6.942, "b": 7.059, "c": 6.974}, "sites": [["Ba", "2a", 0, 0.2369, 0], ["Ag", "2a", 0, 0.6209, 0.3287], ["Bi", "2a", 0, 0.9088, 0.6266], ["Bi", "4b", 0.2464, 0.2864, 0.4834]]}}, "notes_on_the_results": {"notes": ["The values with spin–orbit coupling rest on a further run, with no atom moved. All the others leave it out. The coupling's change in the states at the Fermi level is only rough, above all near a band's edge, since its tetrahedra aren't corrected for the bands' curvature.", "No moments survive from a start with parallel spins."], "on_the_method": {"known_error": "On compounds with a large volume per atom in our tests, it missed measured formation enthalpies by 0.06 eV per atom and volumes by 1.7% on average. Its competing phases and elements may have used any of our builds. Put on one zero, their energies agreed within 0.13 meV per atom in nine of ten, but about one magnetic run in fifty ended in another state."}}, "run_times": {"relaxation_and_ground_state": ["The learned potential PET-MAD, first guess at the structure, which DFT may not use (10 atoms): 17 s on 4 vCPUs (Intel Xeon).", "r²SCAN+rVV10 single point, 2 runs (10 atoms): 17 s (96 k-points, light settings) and 25 s (36 k-points, spin-polarised) on 4 vCPUs (AMD EPYC).", "r²SCAN+rVV10 single point, 2 runs (10 atoms): 10 s (96 k-points, spin-polarised, light settings) and 11 s (250 k-points) on 16 vCPUs (AMD EPYC).", "r²SCAN+rVV10 relaxation (10 atoms, 128 k-points, 6 steps): 19 s on 16 vCPUs (AMD EPYC).", "r²SCAN+rVV10 single point with band energies (10 atoms, 128 k-points, bands at 143 k-points): 29 s on 16 vCPUs (AMD EPYC).", "r²SCAN+rVV10 single point with density of states (10 atoms, 54 k-points, 432-point k-mesh for the density of states): 18 s on 16 vCPUs (Intel Xeon).", "r²SCAN+rVV10+SOC single point with density of states (10 atoms, 54 k-points, 432-point k-mesh for the density of states): 44 s on 16 vCPUs (AMD EPYC).", "Together these used 39 vCPU-minutes."]}}